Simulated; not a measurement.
{"formula": "GdYO2(OH)2", "space_group": "Pm", "property": "Bader charges", "method": {"name": "r²SCAN, with Bader's analysis of the density", "program": "our DFT code", "known_error": "In our tests on over 100 crystals, our DFT code's and VASP's mean charges of an element differed by 0.01 e in the median, and by about 0.3 e at most, in perchlorates, where our DFT code's match a calculation with all the electrons."}, "notes": ["Sites are numbered by element in the order of the structure's list, and are given only where an element's atoms differ by 0.05 e or more.", "A Bader charge is not an oxidation state: in a salt it's usually smaller, and in an alloy it also counts how the atoms share the space.", "Our own script averages the atoms' charges, and gives any maximum of the density on a bond between two like atoms of a non-metal or metalloid to those atoms.", "The remaining notes are on the crystal's structure and ground state.", "The gap in r²SCAN is typically 20 to 30% too narrow, by our tests.", "r²SCAN can choose the wrong magnetic order, or give one to a crystal that really has none."], "structure": {"cell": {"a": 4.323, "b": 3.674, "c": 6.025, "beta": 108.84}, "sites": [["Gd", "1a", 0, 0, 0], ["Y", "1b", 0.3354, 0.5, 0.621], ["O", "1a", 0.4221, 0, 0.3767], ["O", "1a", 0.4301, 0, 0.8554], ["O", "1b", 0.8997, 0.5, 0.7577], ["O", "1b", 0.9186, 0.5, 0.2537], ["H", "1a", 0.6519, 0, 0.3964], ["H", "1b", 0.6922, 0.5, 0.2444]], "relaxed_in": "r²SCAN", "starting_structure": "a calculated one from the Open Quantum Materials Database"}, "values": {"mean_charges_e": {"Gd": 2.16, "Y": 2.24, "O": -1.38, "H": 0.55}, "charges_of_unlike_sites_e": {"O1": -1.34, "O2": -1.42, "O3": -1.42, "O4": -1.33}, "mean_basin_volumes_Å3": {"Gd": 14.5, "Y": 12.5, "O": 14.6, "H": 2.6}}, "ground_state": {"method": "r²SCAN", "program": "our DFT code", "energy_above_hull_meV_per_atom": 1, "magnetic_order": "antiferromagnetic"}, "run_times": {"this_property": ["Our DFT code, r²SCAN single point with Bader charges (16 atoms, 210 k-points, spin-polarised): 35 s on 16 vCPUs (AMD EPYC)."]}}